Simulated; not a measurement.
{"formula": "Mg2Al4Si5O18", "space_group": "Cccm", "property": "surface energy and band edges", "of": {"face": "(0 1 0)", "terminations": ["O, with O at 1.35 Å beneath it as cut", "2 O, with Al at 0.20 Å and Si at 1.07 Å beneath it as cut"]}, "method": {"name": "r²SCAN on a slab", "program": "dft"}, "notes": ["The cut isn't flat, but goes round some atoms.", "The cut breaks 4.4 Al–O (1.71 Å) and 4.4 Mg–O (2.11 Å) bonds per nm², for the two new faces together.", "The slab's two sides differ, so its energy and stress are their means, and any pair of numbers is in the order of the terminations.", "The slab is bare and stoichiometric. A learned potential (PET-OMat) chose its cut.", "The remaining notes are on the crystal's structure and ground state.", "The gap in r²SCAN is typically 20 to 30% too narrow, by our tests."], "caution": "Some of these results are doubtful; see the notes after them.", "structure": {"cell": {"a": 9.721, "b": 17.09, "c": 9.37}, "sites": [["Mg", "8h", 0, 0.1624, 0.25], ["Al", "8k", 0.25, 0.25, 0.25], ["Al", "8l", 0.1916, 0.0508, 0], ["Si", "4a", 0, 0, 0.25], ["Si", "8l", 0.0781, 0.3071, 0], ["Si", "8l", 0.2381, 0.6355, 0], ["O", "8l", 0.0797, 0.6648, 0], ["O", "8l", 0.1851, 0.3774, 0], ["O", "8l", 0.2499, 0.5435, 0], ["O", "16m", 0.0836, 0.0625, 0.1511], ["O", "16m", 0.1028, 0.2524, 0.1413], ["O", "16m", 0.189, 0.1737, 0.3584]], "relaxed_in": "r²SCAN", "starting_structure": "a calculated one from the Materials Project", "slab": {"atoms": 174, "thickness_A": 25.6, "surface_cell": {"a": 9.37, "b": 9.72, "gamma": 90.0}}}, "values": {"mean_surface_energy_J_per_m2": null, "ionisation_energy_eV": null, "electron_affinity_eV": null}, "ground_state": {"method": "r²SCAN", "program": "dft", "energy_above_hull_meV_per_atom": 0, "magnetic_order": "none"}, "notes_on_the_results": {"notes": ["As cut, the slab has an electric field inside, from a polar cut or from charge that passes between its sides, and it wasn't relaxed. Another termination of this face needn't have one. Such a field tilts a slab's levels, and makes its energy depend on its thickness. So its figures are unreliable, and none is given as a value.", "The remaining notes are on the crystal's structure and ground state.", "Learned potentials relaxed some other structures of this formula and put them higher, and DFT didn't calculate them, so one may still be lower."], "on_the_method": {"known_error": "None applies, since it gives no value."}}, "run_times": {"this_property": ["The learned potential PET-OMat, first guess at the structure, which DFT may not use (58 atoms): 10 s on 4 vCPUs (Intel Xeon).", "The learned potential PET-OMat, screening and relaxations of candidate slabs, 6 runs: from 3.3 min (at most 128 atoms, 1 face) to 25 min (at most 200 atoms, 7 faces) on 16 vCPUs, summing to 53 min.", "r²SCAN relaxation in a fixed cell (174 atoms, 2 k-points, cell with vacuum, 8 steps): 6 s on one H100 GPU.", "r²SCAN single point (174 atoms, 6 k-points, cell with vacuum): 5 s on one H100 GPU.", "r²SCAN single point (58 atoms, 30 k-points): 41 s on 4 vCPUs (Intel Xeon Platinum 8488C).", "r²SCAN single point, 22 runs: from 9 s (58 atoms, 3×3×3 k-mesh) to 8.1 min (174 atoms, 36 k-points, cell with vacuum) on 16 vCPUs (AMD EPYC), summing to 29 min.", "r²SCAN relaxation in a fixed cell, 8 runs (4 k-points, cell with vacuum): from 41 s (116 atoms, 5 steps) to 97 s (174 atoms, 7 steps) on 16 vCPUs (AMD EPYC), summing to 9.7 min.", "r²SCAN single point with band energies, 5 runs: from 11 s (58 atoms, 3×3×3 k-mesh, bands at 1 k-point) to 3.3 min (174 atoms, 6 k-points, bands at 14 k-points, cell with vacuum) on 16 vCPUs (AMD EPYC), summing to 11 min.", "r²SCAN single point with band energies (58 atoms, 8 k-points, bands at 1 k-point): 18 s on 4 vCPUs (AMD EPYC).", "HSE06 single point with band energies (58 atoms, 8 k-points, bands at 1 k-point): 22 s on 32 vCPUs (AMD EPYC).", "HSE06 single point, 4 runs (116 atoms, cell with vacuum): from 95 s (2 k-points) to 3.1 min (4 k-points) on 16 vCPUs (AMD EPYC), summing to 8.0 min.", "Together these used 30 vCPU-hours and 11 s of an H100.", "These runs were for 7 cuts of its faces together."]}}